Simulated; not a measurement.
{"material": "amorphous SiO₂/largely crystalline HfO₂ with an oxide layer of 50% Sn and 50% Te", "family": "dipole layers between amorphous silica and largely crystalline hafnia", "design": {"dopant": "Sn", "codopant": "Te", "share": 50}, "added_cations_1e14_per_cm2": {"Sn": 3.63, "Te": 3.63}, "method": "Learned potentials made this structure. NEP89 quenched the two films, and PET-MAD relaxed them, and then, with every mass set to 25 u, melted the middle of the stack at 5000 K, held it at 3200 K for 4.5 ps, cooled it to 1400 K in 9 ps and then to 100 K, and relaxed it. r²SCAN at 500 eV (PAW, Γ point, dipole correction) then relaxed it for up to 12 steps, towards 0.12 eV/Å. Atoms tagged 0 stayed where the potentials put them, and those tagged 2 moved as one body. The undoped stacks' and crystalline oxides' values were calculated beforehand in the DFT code, with the same PAW files. A threshold shift is the vacuum step of a blank, which is the same stack with a layer of HfO₂, less this stack's.", "check_against_measurements": "This method missed its check: for six elements, differences between mean shifts were 0.32 V off, where 0.25 was allowed and predicting no change gives 0.44. That supports a large change's direction, and not its size. The other quantities are unchecked. No measured shift was compared for Sn. No measured shift was compared for Te.", "limits": "There is no silicon channel, gate metal or fixed charge, and the layer was put at the interface by hand. The potentials have no explicit long-range electrostatics. PET-MAD's energies favour large dipoles more than r²SCAN's do, so it probably exaggerates differences between layers. The slab's free faces can set its gap. The melt's height is fixed by an assumed volume for each oxide, which the added thickness mostly repeats.", "note": "This is one small glass. Its step scatters from glass to glass by 0.6 to 1.2 V, depending on the layer, so only the mean of many is a prediction. A state's shares are as the DFT code divides it among the atoms, and another division would give other shares.", "zero_of_the_shifts": "The blank only adds HfO₂ to HfO₂, which should shift nothing, yet its vacuum step lies 0.26 ± 0.05 V from that of the stack with no layer, for an unknown cause. So the zero of these shifts is unsure by about that much, and those from the blank were mostly more negative than the measured ones.", "threshold_shift_of_all_cells_V": {"mean": -0.39, "standard_error": 0.078, "cells": 126, "mean_from_the_stack_with_no_layer": -0.134}, "r2SCAN": {"vacuum_step_hafnia_less_silica_eV": -0.643, "slab_gap_eV": 3.072, "highest_filled_state_shares": {"O": 0.95, "Si": 0.0, "Hf": 0.04, "Te": 0.0, "Sn": 0.0}, "lowest_empty_state_shares": {"O": 0.56, "Si": 0.07, "Hf": 0.0, "Te": 0.05, "Sn": 0.32}, "threshold_shift_V": -0.745, "largest_force_left_eV_per_angstrom": 0.195, "dopants": {"Sn": {"effective_coordination_number": 5.02, "oxygen_bond_angstrom": 2.029, "share_of_its_oxygens_on_Si": 0.44, "share_of_its_oxygens_on_Hf": 0.44}, "Te": {"effective_coordination_number": 3.04, "oxygen_bond_angstrom": 1.896, "share_of_its_oxygens_on_Si": 0.5, "share_of_its_oxygens_on_Hf": 0.25}}, "Si_O_Si_bridges": 39, "oxygens_on_one_Si": 18, "O_O_bonds": 0}, "structure_from_the_learned_potentials": {"cell_angstrom": [10.5, 10.5, 30.0], "elements": "O O O Si O O Si Si O O O O O O Si O O Si Si O O O Si O O Si Si Si Si O O O Si Si O O O O O O O O O Si O Si O O O O O O Si Si Si O Si O Si O Si O O Si O Si Si O O O O O O O Hf O O O Hf O O O Hf O O O O Hf Hf Hf O Hf Hf Hf O Hf Hf O Hf O Hf Hf O O O Hf Hf O O O O O Hf O O O Hf O O O Hf Hf O Hf O Hf Hf O O O O O O O O O Hf O O O O O O O O Te O O O O O Te O O Sn O O O O Sn Sn O Te O Sn O Te O", "tags": "001010111011001110000110000011110101011110001100110011000111111100001100212122211211121222112121112111212212211112122212222121111112221122221212111111111111111111111111", "positions_angstrom": [[1.993, 1.491, 8.988], [4.124, 2.274, 7.591], [3.284, 9.871, 11.908], [9.264, 4.665, 6.067], [0.838, 0.343, 11.035], [5.684, 2.677, 5.56], [6.218, 9.47, 8.828], [6.891, 2.217, 12.822], [7.882, 1.142, 12.106], [8.797, 4.752, 7.621], [3.105, 9.676, 16.824], [0.59, 5.96, 10.003], [2.145, 7.383, 8.051], [10.11, 0.345, 8.743], [3.746, 4.566, 10.932], [1.006, 9.914, 13.326], [3.719, 3.435, 9.784], [0.971, 0.713, 7.981], [4.201, 2.12, 5.985], [4.209, 0.537, 5.623], [8.827, 8.846, 6.076], [6.688, 9.348, 12.562], [10.352, 9.92, 10.125], [0.707, 1.694, 6.698], [6.186, 9.282, 6.056], [2.077, 8.446, 6.818], [9.853, 7.606, 6.386], [4.667, 9.713, 6.444], [7.525, 10.199, 11.422], [7.887, 0.677, 16.446], [7.439, 5.914, 10.956], [6.598, 4.944, 8.795], [0.854, 7.152, 9.016], [8.288, 4.546, 11.349], [7.365, 2.613, 7.69], [4.342, 4.058, 12.368], [4.688, 10.034, 8.033], [6.365, 10.266, 10.243], [7.382, 3.703, 12.413], [0.674, 8.538, 9.926], [0.658, 7.968, 17.255], [10.065, 7.369, 8.013], [2.804, 2.816, 5.412], [7.881, 3.848, 8.608], [0.098, 5.532, 15.816], [3.918, 0.36, 16.123], [1.689, 9.894, 7.423], [1.978, 3.761, 7.689], [2.173, 4.688, 11.3], [4.728, 5.812, 10.447], [3.549, 8.567, 6.143], [7.71, 10.076, 8.08], [8.004, 10.034, 17.591], [0.772, 5.467, 11.547], [2.926, 2.761, 8.558], [8.186, 3.61, 5.394], [1.425, 3.113, 6.304], [6.222, 7.778, 9.206], [0.602, 9.007, 14.62], [4.966, 1.117, 17.071], [6.235, 6.172, 9.813], [8.458, 3.539, 10.057], [8.912, 9.622, 10.839], [1.902, 0.186, 12.23], [9.304, 6.249, 5.65], [7.235, 2.443, 6.068], [7.643, 9.903, 6.469], [7.726, 0.898, 5.778], [2.054, 3.994, 14.114], [1.07, 6.463, 12.77], [0.268, 4.088, 5.733], [0.856, 7.983, 5.835], [8.317, 4.831, 24.554], [9.377, 8.358, 20.831], [1.773, 3.079, 24.178], [1.226, 6.469, 19.157], [8.315, 1.332, 24.55], [0.302, 10.08, 22.792], [9.688, 8.329, 23.079], [1.652, 1.378, 20.704], [5.312, 7.88, 16.896], [0.3, 3.081, 22.791], [9.406, 7.036, 16.411], [9.426, 1.281, 20.912], [9.357, 3.129, 19.047], [3.024, 10.086, 22.595], [1.628, 8.333, 20.785], [1.774, 10.08, 24.18], [1.774, 6.578, 24.174], [7.024, 6.579, 24.182], [1.906, 8.046, 14.877], [2.781, 3.106, 20.492], [4.44, 8.331, 23.076], [2.725, 10.094, 20.517], [3.068, 8.332, 24.546], [7.987, 10.096, 20.53], [7.921, 6.571, 20.398], [4.183, 8.2, 20.965], [7.021, 3.079, 24.178], [1.206, 10.092, 19.056], [7.978, 2.983, 20.459], [0.171, 4.784, 19.462], [0.625, 1.33, 24.606], [6.874, 8.411, 20.563], [3.068, 4.829, 24.544], [9.688, 1.33, 23.079], [0.228, 1.448, 19.204], [5.877, 8.333, 24.606], [5.55, 3.078, 22.788], [6.654, 2.94, 18.814], [4.152, 1.37, 20.926], [9.394, 4.903, 20.983], [5.285, 1.335, 19.096], [3.026, 6.581, 22.59], [3.554, 7.24, 18.67], [5.552, 6.581, 22.792], [4.435, 1.329, 23.079], [0.627, 4.832, 24.604], [9.235, 6.5, 18.789], [8.276, 10.08, 22.595], [7.023, 10.08, 24.178], [9.686, 4.83, 23.079], [8.318, 8.33, 24.552], [5.503, 4.6, 19.096], [0.627, 8.327, 24.605], [2.752, 6.593, 20.52], [0.252, 8.277, 19.268], [7.662, 6.064, 16.05], [9.812, 4.774, 11.866], [1.367, 3.194, 19.004], [6.83, 1.229, 20.612], [8.274, 6.58, 22.596], [0.302, 6.579, 22.784], [5.876, 4.83, 24.603], [9.152, 10.338, 18.757], [1.628, 4.802, 20.917], [4.439, 4.829, 23.074], [5.874, 1.329, 24.605], [3.021, 3.075, 22.591], [3.067, 1.331, 24.554], [4.18, 4.953, 20.738], [8.272, 3.083, 22.594], [6.663, 2.244, 14.462], [5.554, 10.081, 22.786], [6.296, 6.53, 19.083], [5.775, 6.317, 15.915], [0.158, 1.842, 17.149], [4.63, 10.309, 14.748], [5.402, 1.639, 12.406], [8.278, 8.608, 17.017], [0.353, 10.21, 15.718], [7.834, 2.507, 15.958], [4.114, 3.039, 18.973], [4.234, 10.028, 19.185], [2.693, 7.782, 16.882], [2.404, 1.705, 12.702], [6.703, 10.053, 18.594], [9.275, 2.373, 14.814], [2.764, 1.46, 15.632], [1.587, 5.94, 14.625], [4.951, 10.23, 12.859], [5.409, 4.883, 17.07], [3.531, 2.911, 13.733], [6.938, 4.731, 20.609], [5.311, 8.297, 19.121], [9.819, 8.053, 14.689], [0.706, 1.566, 15.423], [3.124, 6.079, 15.919]]}, "structure_after_r2SCAN": {"cell_angstrom": [10.5, 10.5, 30.0], "elements": "O O O Si O O Si Si O O O O O O Si O O Si Si O O O Si O O Si Si Si Si O O O Si Si O O O O O O O O O Si O Si O O O O O O Si Si Si O Si O Si O Si O O Si O Si Si O O O O O O O Hf O O O Hf O O O Hf O O O O Hf Hf Hf O Hf Hf Hf O Hf Hf O Hf O Hf Hf O O O Hf Hf O O O O O Hf O O O Hf O O O Hf Hf O Hf O Hf Hf O O O O O O O O O Hf O O O O O O O O Te O O O O O Te O O Sn O O O O Sn Sn O Te O Sn O Te O", "tags": "001010111011001110000110000011110101011110001100110011000111111100001100212122211211121222112121112111212212211112122212222121111112221122221212111111111111111111111111", "positions_angstrom": [[1.993, 1.491, 8.988], [4.124, 2.274, 7.591], [3.303, 9.959, 12.01], [9.264, 4.665, 6.067], [0.859, 0.353, 11.038], [5.684, 2.677, 5.56], [6.22, 9.469, 8.824], [6.962, 2.228, 12.798], [7.923, 1.178, 12.01], [8.797, 4.752, 7.621], [3.137, 9.814, 16.855], [0.582, 5.99, 10.029], [2.145, 7.383, 8.051], [10.11, 0.345, 8.743], [3.746, 4.593, 10.926], [0.98, 10.029, 13.356], [3.698, 3.452, 9.784], [0.971, 0.713, 7.981], [4.201, 2.12, 5.985], [4.209, 0.537, 5.623], [8.827, 8.846, 6.076], [6.698, 9.403, 12.556], [10.368, 9.927, 10.136], [0.707, 1.694, 6.698], [6.186, 9.282, 6.056], [2.077, 8.446, 6.818], [9.853, 7.606, 6.386], [4.667, 9.713, 6.444], [7.538, 10.214, 11.395], [8.07, 0.918, 16.61], [7.446, 5.933, 10.939], [6.601, 4.942, 8.79], [0.854, 7.152, 9.016], [8.307, 4.58, 11.346], [7.365, 2.613, 7.69], [4.346, 4.094, 12.354], [4.688, 10.034, 8.033], [6.371, 10.271, 10.224], [7.411, 3.732, 12.41], [0.688, 8.55, 9.91], [0.656, 8.169, 17.339], [10.065, 7.369, 8.013], [2.804, 2.816, 5.412], [7.881, 3.848, 8.608], [0.177, 5.711, 15.928], [3.971, 0.472, 16.144], [1.689, 9.894, 7.423], [1.978, 3.761, 7.689], [2.181, 4.742, 11.31], [4.733, 5.827, 10.422], [3.549, 8.567, 6.143], [7.71, 10.076, 8.08], [8.091, 10.187, 17.664], [0.782, 5.515, 11.583], [2.926, 2.761, 8.558], [8.186, 3.61, 5.394], [1.425, 3.113, 6.304], [6.227, 7.781, 9.185], [0.572, 9.131, 14.655], [4.99, 1.278, 17.09], [6.241, 6.178, 9.8], [8.487, 3.574, 10.051], [8.923, 9.608, 10.831], [1.904, 0.272, 12.267], [9.304, 6.249, 5.65], [7.235, 2.443, 6.068], [7.643, 9.903, 6.469], [7.726, 0.898, 5.778], [2.127, 4.13, 14.172], [1.086, 6.502, 12.812], [0.268, 4.088, 5.733], [0.856, 7.983, 5.835], [8.388, 4.989, 24.624], [9.436, 8.504, 20.922], [1.843, 3.236, 24.248], [1.288, 6.639, 19.211], [8.385, 1.49, 24.619], [0.372, 10.238, 22.862], [9.758, 8.487, 23.149], [1.737, 1.538, 20.798], [5.445, 8.069, 17.01], [0.37, 3.239, 22.86], [9.421, 7.178, 16.507], [9.492, 1.432, 20.976], [9.444, 3.265, 19.086], [3.095, 10.244, 22.664], [1.692, 8.478, 20.88], [1.844, 10.238, 24.25], [1.844, 6.736, 24.243], [7.095, 6.737, 24.251], [1.89, 8.19, 14.923], [2.864, 3.273, 20.57], [4.51, 8.489, 23.146], [2.814, 10.242, 20.595], [3.138, 8.489, 24.616], [8.051, 10.253, 20.611], [7.985, 6.727, 20.478], [4.249, 8.364, 21.02], [7.091, 3.237, 24.248], [1.304, 10.232, 19.167], [8.067, 3.132, 20.512], [0.252, 4.947, 19.529], [0.695, 1.488, 24.676], [6.934, 8.58, 20.61], [3.138, 4.987, 24.614], [9.758, 1.488, 23.148], [0.337, 1.6, 19.309], [5.947, 8.491, 24.676], [5.62, 3.236, 22.858], [6.74, 3.095, 18.85], [4.23, 1.52, 20.982], [9.46, 5.06, 21.033], [5.354, 1.489, 19.152], [3.097, 6.739, 22.66], [3.595, 7.436, 18.724], [5.622, 6.739, 22.862], [4.505, 1.487, 23.148], [0.697, 4.99, 24.674], [9.272, 6.685, 18.842], [8.346, 10.238, 22.665], [7.093, 10.238, 24.248], [9.756, 4.988, 23.149], [8.388, 8.488, 24.622], [5.574, 4.75, 19.18], [0.697, 8.485, 24.674], [2.812, 6.758, 20.59], [0.308, 8.455, 19.375], [7.694, 6.169, 16.156], [9.819, 4.822, 11.885], [1.45, 3.364, 19.108], [6.9, 1.391, 20.665], [8.345, 6.738, 22.666], [0.372, 6.737, 22.854], [5.946, 4.987, 24.673], [9.252, 10.403, 18.842], [1.694, 4.977, 20.989], [4.509, 4.987, 23.144], [5.944, 1.487, 24.674], [3.091, 3.233, 22.661], [3.137, 1.489, 24.624], [4.248, 5.108, 20.804], [8.342, 3.241, 22.664], [6.923, 2.111, 14.423], [5.624, 10.239, 22.855], [6.35, 6.683, 19.188], [5.827, 6.51, 16.028], [0.558, 1.848, 17.296], [4.742, 10.368, 14.817], [5.449, 1.696, 12.419], [8.304, 8.794, 16.994], [0.295, 10.353, 15.722], [7.704, 2.687, 16.074], [4.196, 3.188, 19.043], [4.309, 10.187, 19.236], [2.655, 7.94, 16.965], [2.372, 1.819, 12.703], [6.782, 10.234, 18.647], [9.359, 2.88, 15.339], [2.805, 1.516, 15.513], [1.627, 6.078, 14.69], [4.993, 10.315, 12.921], [5.422, 5.09, 17.168], [3.53, 2.988, 13.747], [7.014, 4.868, 20.672], [5.376, 8.455, 19.167], [9.815, 8.15, 14.736], [0.727, 1.694, 15.514], [3.169, 6.275, 15.974]]}, "run_times": ["melt and quench of 2 cells with the learned potential PET-MAD, 64 runs (168 atoms): 2,907 to 5,144 s each on 4 vCPUs (AMD EPYC).", "r²SCAN relaxation, 128 runs (168 atoms): 144 to 926 s each on 16 vCPUs (AMD EPYC, Intel Xeon).", "HSE06 single point, 4 runs (168 atoms): 432 to 620 s each on 16 vCPUs (AMD EPYC)."]}